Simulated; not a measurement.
{"formula": "KSi", "space_group": "I4_1/acd", "property": "refractive index and optical absorption", "method": {"name": "r²SCAN by independent particles, moved to HSE06's gap, without excitons, local fields, phonons or spin–orbit coupling", "program": "dft", "known_error": "In our tests on 54 crystals with direct gaps over 1.2 eV, it missed the refractive index measured below the gap by 3% on average, while Abbe numbers were about a quarter too high, and absorption near the edge was often only half the measured."}, "notes": ["The onsets share the error of HSE06's gap. In our tests on 150 semiconductors to which it gave 1 to 4 eV, HSE06 missed the measured gap by 0.3 eV on average, and was up to about 1 eV too narrow in ionic ones.", "Coordinates of k are in the reciprocal axes of the conventional cell.", "The remaining notes are on the crystal's structure and ground state.", "A real form can lie above another if it is made at high pressure or temperature. DFT can also misrank two forms, as r²SCAN puts rutile above anatase, and hcp Co above bcc.", "The gap in r²SCAN is typically 20 to 30% too narrow, by our tests."], "caution": "Some of these results are doubtful; see the notes after them.", "values": {"refractive_index_at_long_wavelengths": 2.72, "electronic_permittivity": 7.41, "refractive_index_at_589_nm": 3.62, "birefringence_at_long_wavelengths": 0.006, "birefringence_at_589_nm": 0.005, "abbe_number": null, "onset_of_direct_absorption_at_1_per_μm_eV": 1.99, "onset_above_band_gap_eV": 0.23, "onset_of_direct_absorption_at_10_per_μm_eV": 2.25, "direct_absorption_at_589_nm_per_μm": 3.6, "efficiency_of_an_ideal_solar_cell_0.5_μm_thick_by_direct_absorption_percent": 19.7}, "structure": {"origin_choice": 2, "cell": {"a": 10.585, "c": 17.207}, "sites": [["K", "16e", 0.1427, 0, 0.25], ["K", "16f", 0.1221, 0.3721, 0.125], ["Si", "32g", 0.0614, 0.1531, 0.4242]], "relaxed_in": "r²SCAN", "starting_structure": "a calculated one from the Materials Project"}, "ground_state": {"method": "r²SCAN", "program": "dft", "energy_above_hull_meV_per_atom": 15, "magnetic_order": "none"}, "notes_on_the_results": {"notes": ["Every transition is moved up by 0.24 eV, which makes the least direct gap 1.96 eV, as in HSE06. The band gap in HSE06 is 1.76 eV, and without phonons nothing is absorbed between the two.", "The transition across r²SCAN's least direct gap, at a point near k = (0.49, 0.49, 0), is weak: its Kane energy 2|p|²/m is 0.80 eV, as a mean over polarisations (1.2 across c and 0.00 along c). Several states lie at each end, and the Kane energy is summed over those at one end. The first transition at that point whose mean Kane energy is 1 eV or more lies 0.12 eV higher.", "Some polarisation reaches 1 per μm at 1.97 eV, and at 2.07 eV all of them do, a spread of 0.10 eV. By axis, it is first reached at 1.97 eV across c and 2.07 eV along c.", "Up to 9 eV, the mean ε₂, smoothed by 0.1 eV, has a peak of 14 at 3.2 eV.", "Light of 589 nm lies above the direct gap, so the index there is the real part of a complex one, which we haven't tested and which can change fast with the wavelength. The mean index rises by 0.4288 from 656 to 486 nm, for an Abbe number of 6.1, which doesn't count, since the crystal absorbs at or near those wavelengths.", "Sunlight (AM1.5G) offers 20.8 mA/cm² above the band gap of 1.76 eV, of which a film 500 nm thick on a mirror, with no reflection at its front, absorbs 14.8 by direct transitions. With only the radiative loss of a perfect absorber with that gap, a film's efficiency would be 19.7%.", "The remaining notes are on the crystal's structure and ground state.", "The crystal lies 15 meV per atom above another structure of this formula, a measured one (COD 8102921) in space group P-43n."]}, "run_times": {"this_property": ["HSE06 single point with band energies (32 atoms, 16 k-points, bands at 3 k-points): 30 s on 32 vCPUs (AMD EPYC).", "r²SCAN single point with independent-particle optics (32 atoms, 16 k-points, 272 bands, k·p interpolation between the k-points): 2.2 min on 4 vCPUs (AMD EPYC).", "r²SCAN single point with independent-particle optics (32 atoms, 16 k-points, 1 k-point for the optics, 60 empty bands): 40 s on 4 vCPUs (AMD EPYC).", "Together these used 27 vCPU-minutes."]}}